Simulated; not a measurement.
{"series": "a proton's hop in amorphous InGaZnO₄, towards the channel's middle, in a stack of amorphous HfO₂ on amorphous InGaZnO₄, by its depth at interface 2, amorphous InGaZnO₄ over amorphous HfO₂", "what_changes": "its depth, and with it the local bonds and strain, which differ from site to site", "about": "These values are gathered from the members' own records, and the series may have further members that aren't given here. A pair of members is compared in the methods that have both. The methods disagree on it if two put it in opposite orders, each by more than any stated margin, and it's otherwise too close to tell if one is within that margin. Signs are counted likewise. A percentage is null where the mean size is within the margin. Agreement between methods doesn't show that they're right.", "quantities": [{"quantity": "the barrier from the start, in eV", "methods_and_checks": ["Plane-wave PAW DFT, with waves that fade out about a cutoff of 510 eV and end at 561, the one k-point (¼, ¼, ¼) and 0.01 eV of Gaussian smearing. A learned potential proposed each route, and r²SCAN and HSE06 each relaxed its ends and its elastic band, unless a member's note says otherwise. The other hybrids are single points on HSE06's path, and the other functionals on r²SCAN's. Each member has its own lowest route, so the partner atoms can differ, as well as what the series changes. A route has a start and an end. Each is this route's own local minimum, with the reactants or the products side by side, and their lowest form can lie well under it. Against 10 measured activation energies of H₂'s reaction with dangling bonds and of the H's loss, with zero-point terms, HSE06 was 0.35 eV off on average (16% of their size). That missed our marks, but beat predicting no change between like cases. The others' mean misses were: HISS 0.36 eV (17%), r²SCAN 0.39 eV (18%). At the Si and Ge of a channel, its barriers counted from H₂ in the gas were on average 0.33 eV too low (21%), and its energies to free an H atom 0.48 eV too high (18%). Some of the measured barriers count from H₂ dissolved in the oxide, which could move that first error by 0.1 eV (6%) either way. Those are all in Si, SiGe, SiC or SiO₂, and no other material's, passivant's or step's energy was checked."], "members": [{"member": "at a depth of 2.0 Å (O133, which was bonded to two Ga, one In and one Zn)", "note": "In HSE06 and r²SCAN an atom over 5 Å away moves by over 0.4 Å between the ends, so the energies may include a change in the stack itself. In HSE06 the path passes a well of at least 0.26 eV, so it is more than one step, and only one of its tops was climbed. In r²SCAN the path passes a well of at least 0.35 eV, so it is more than one step, and only one of its tops was climbed.", "HSE06": 0.97, "HISS": 1.09, "r²SCAN": 0.92}, {"member": "at a depth of 2.8 Å (O234, which was bonded to two In, one Ga and one Zn)", "note": "The two paths differ in whether In39–O204 and Zn52–O96 change, so some of the functionals' spread may come from that.", "HSE06": 0.52, "HISS": 0.56, "r²SCAN": 0.54}, {"member": "at a depth of 4.1 Å (O240, which was bonded to three In and one Ga)", "note": "In HSE06 and r²SCAN the end lies under 0.03 eV below the top, and so is hardly a minimum. In r²SCAN another route's end, with the products placed otherwise, lies 0.97 eV under this one's, so the barrier from there is that much higher.", "HSE06": 0.69, "HISS": 0.7, "r²SCAN": 0.73}, {"member": "at a depth of 6.5 Å (O253, which was bonded to one Ga, one In and one Zn)", "HSE06": 0.38, "HISS": 0.41, "r²SCAN": 0.39}], "agreement": {"margin": 0.05, "all methods": {"on_each_member's_sign": {"agree": 4, "disagree": 0}, "on_each_pair's_order": {"agree": 6, "disagree": 0}}, "HISS against HSE06": {"on_each_member's_sign": {"agree": 4, "disagree": 0}, "on_each_pair's_order": {"agree": 6, "disagree": 0}, "mean_difference": 0.05, "mean_absolute_difference_as_percent_of_the_mean_size": 7.8, "mean_absolute_difference_in_changes_between_members_as_percent_of_their_mean_size": 17.5}, "r²SCAN against HSE06": {"on_each_member's_sign": {"agree": 4, "disagree": 0}, "on_each_pair's_order": {"agree": 6, "disagree": 0}, "mean_difference": 0.005, "mean_absolute_difference_as_percent_of_the_mean_size": 4.7, "mean_absolute_difference_in_changes_between_members_as_percent_of_their_mean_size": 14.4}}}, {"quantity": "the reverse barrier, in eV", "methods_and_checks": ["Plane-wave PAW DFT, with waves that fade out about a cutoff of 510 eV and end at 561, the one k-point (¼, ¼, ¼) and 0.01 eV of Gaussian smearing. A learned potential proposed each route, and r²SCAN and HSE06 each relaxed its ends and its elastic band, unless a member's note says otherwise. The other hybrids are single points on HSE06's path, and the other functionals on r²SCAN's. Each member has its own lowest route, so the partner atoms can differ, as well as what the series changes. A route has a start and an end. Each is this route's own local minimum, with the reactants or the products side by side, and their lowest form can lie well under it. Against 10 measured activation energies of H₂'s reaction with dangling bonds and of the H's loss, with zero-point terms, HSE06 was 0.35 eV off on average (16% of their size). That missed our marks, but beat predicting no change between like cases. The others' mean misses were: HISS 0.36 eV (17%), r²SCAN 0.39 eV (18%). At the Si and Ge of a channel, its barriers counted from H₂ in the gas were on average 0.33 eV too low (21%), and its energies to free an H atom 0.48 eV too high (18%). Some of the measured barriers count from H₂ dissolved in the oxide, which could move that first error by 0.1 eV (6%) either way. Those are all in Si, SiGe, SiC or SiO₂, and no other material's, passivant's or step's energy was checked."], "members": [{"member": "at a depth of 2.0 Å (O133, which was bonded to two Ga, one In and one Zn)", "note": "In HSE06 and r²SCAN an atom over 5 Å away moves by over 0.4 Å between the ends, so the energies may include a change in the stack itself. In HSE06 the path passes a well of at least 0.26 eV, so it is more than one step, and only one of its tops was climbed. In r²SCAN the path passes a well of at least 0.35 eV, so it is more than one step, and only one of its tops was climbed.", "HSE06": 1.47, "HISS": 1.69, "r²SCAN": 1.36}, {"member": "at a depth of 2.8 Å (O234, which was bonded to two In, one Ga and one Zn)", "note": "The two paths differ in whether In39–O204 and Zn52–O96 change, so some of the functionals' spread may come from that.", "HSE06": 0.18, "HISS": 0.23, "r²SCAN": 0.18}, {"member": "at a depth of 4.1 Å (O240, which was bonded to three In and one Ga)", "note": "In HSE06 and r²SCAN the end lies under 0.03 eV below the top, and so is hardly a minimum. In r²SCAN another route's end, with the products placed otherwise, lies 0.97 eV under this one's, so the barrier from there is that much higher.", "HSE06": 0.0, "HISS": 0.02, "r²SCAN": 0.0}, {"member": "at a depth of 6.5 Å (O253, which was bonded to one Ga, one In and one Zn)", "HSE06": 0.79, "HISS": 0.91, "r²SCAN": 0.77}], "agreement": {"margin": 0.05, "all methods": {"on_each_member's_sign": {"agree": 3, "disagree": 0, "too_close_to_tell": 1}, "on_each_pair's_order": {"agree": 6, "disagree": 0}}, "HISS against HSE06": {"on_each_member's_sign": {"agree": 3, "disagree": 0, "too_close_to_tell": 1}, "on_each_pair's_order": {"agree": 6, "disagree": 0}, "mean_difference": 0.102, "mean_absolute_difference_as_percent_of_the_mean_size": 16.8, "mean_absolute_difference_in_changes_between_members_as_percent_of_their_mean_size": 13.3}, "r²SCAN against HSE06": {"on_each_member's_sign": {"agree": 3, "disagree": 0, "too_close_to_tell": 1}, "on_each_pair's_order": {"agree": 6, "disagree": 0}, "mean_difference": -0.0325, "mean_absolute_difference_as_percent_of_the_mean_size": 5.3, "mean_absolute_difference_in_changes_between_members_as_percent_of_their_mean_size": 7.0}}}, {"quantity": "the reaction energy, in eV", "methods_and_checks": ["Plane-wave PAW DFT, with waves that fade out about a cutoff of 510 eV and end at 561, the one k-point (¼, ¼, ¼) and 0.01 eV of Gaussian smearing. A learned potential proposed each route, and r²SCAN and HSE06 each relaxed its ends and its elastic band, unless a member's note says otherwise. The other hybrids are single points on HSE06's path, and the other functionals on r²SCAN's. Each member has its own lowest route, so the partner atoms can differ, as well as what the series changes. A route has a start and an end. Each is this route's own local minimum, with the reactants or the products side by side, and their lowest form can lie well under it. Against 10 measured activation energies of H₂'s reaction with dangling bonds and of the H's loss, with zero-point terms, HSE06 was 0.35 eV off on average (16% of their size). That missed our marks, but beat predicting no change between like cases. The others' mean misses were: HISS 0.36 eV (17%), r²SCAN 0.39 eV (18%). At the Si and Ge of a channel, its barriers counted from H₂ in the gas were on average 0.33 eV too low (21%), and its energies to free an H atom 0.48 eV too high (18%). Some of the measured barriers count from H₂ dissolved in the oxide, which could move that first error by 0.1 eV (6%) either way. Those are all in Si, SiGe, SiC or SiO₂, and no other material's, passivant's or step's energy was checked."], "members": [{"member": "at a depth of 2.0 Å (O133, which was bonded to two Ga, one In and one Zn)", "note": "In HSE06 and r²SCAN an atom over 5 Å away moves by over 0.4 Å between the ends, so the energies may include a change in the stack itself. In HSE06 the path passes a well of at least 0.26 eV, so it is more than one step, and only one of its tops was climbed. In r²SCAN the path passes a well of at least 0.35 eV, so it is more than one step, and only one of its tops was climbed.", "HSE06": -0.49, "HISS": -0.6, "r²SCAN": -0.44}, {"member": "at a depth of 2.8 Å (O234, which was bonded to two In, one Ga and one Zn)", "note": "The two paths differ in whether In39–O204 and Zn52–O96 change, so some of the functionals' spread may come from that.", "HSE06": 0.33, "HISS": 0.33, "r²SCAN": 0.36}, {"member": "at a depth of 4.1 Å (O240, which was bonded to three In and one Ga)", "note": "In HSE06 and r²SCAN the end lies under 0.03 eV below the top, and so is hardly a minimum. In r²SCAN another route's end, with the products placed otherwise, lies 0.97 eV under this one's, so the barrier from there is that much higher.", "HSE06": 0.68, "HISS": 0.68, "r²SCAN": 0.72}, {"member": "at a depth of 6.5 Å (O253, which was bonded to one Ga, one In and one Zn)", "HSE06": -0.41, "HISS": -0.49, "r²SCAN": -0.38}], "agreement": {"margin": 0.05, "all methods": {"on_each_member's_sign": {"agree": 4, "disagree": 0}, "on_each_pair's_order": {"agree": 6, "disagree": 0}}, "HISS against HSE06": {"on_each_member's_sign": {"agree": 4, "disagree": 0}, "on_each_pair's_order": {"agree": 6, "disagree": 0}, "mean_difference": -0.0475, "mean_absolute_difference_as_percent_of_the_mean_size": 9.9, "mean_absolute_difference_in_changes_between_members_as_percent_of_their_mean_size": 9.6}, "r²SCAN against HSE06": {"on_each_member's_sign": {"agree": 4, "disagree": 0}, "on_each_pair's_order": {"agree": 6, "disagree": 0}, "mean_difference": 0.0375, "mean_absolute_difference_as_percent_of_the_mean_size": 7.9, "mean_absolute_difference_in_changes_between_members_as_percent_of_their_mean_size": 1.6}}}]}